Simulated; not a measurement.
{"formula": "Ba2MgCu2", "space_group": "R-3m", "property": "relaxed structure and formation energy", "method": {"name": "r²SCAN+rVV10", "program": "dft", "known_error": "On layered crystals in our tests, it missed measured formation enthalpies by 0.08 eV per atom and volumes by 1.9% on average. Its competing phases and elements may have used any of our builds. Put on one zero, their energies agreed within 0.13 meV per atom in nine of ten, but about one magnetic run in fifty ended in another state."}, "notes": ["A learned potential took the relaxation's first steps, and DFT finished it. No distortion of lower symmetry was looked for, except any that an order of spins or orbitals brings, so the crystal may be unstable against one.", "In our tests the cohesive energies of 22 transition metals missed by 0.4 eV per atom on average, and a compound carries its elements' errors in proportion.", "The states at the Fermi level are averaged over about 0.1 eV.", "The formation energy is relative to bcc Ba, hcp Mg and fcc Cu.", "Our list of phases has no other structure of this formula, so none was compared."], "caution": "Some of these results are doubtful; see the notes after them.", "values": {"formation_energy_eV_per_atom": null, "energy_above_hull_meV_per_atom": 65, "cohesive_energy_eV_per_atom": 2.91, "band_gap_eV": 0.0, "states_at_fermi_level_per_eV_per_atom": 0.81, "unenhanced_sommerfeld_coefficient_mJ_per_K2_per_mol_of_atoms": 1.9, "density_g_per_cm3": 4.2, "volume_Å3_per_atom": 33.71, "magnetic_order": "antiferromagnetic", "kind_of_order_is_decided_in_this_method": true, "net_moment_μB_per_formula_unit": 0.0, "dimensions_of_bonding": 2, "is_polar": false, "nearest_neighbours_Å": {"Mg–Cu": 2.64, "Ba–Cu": 3.06}, "neighbours": {"Ba": "4 Cu (1 at 3.06 and 3 at 3.48 Å)", "Mg": "6 Cu at 2.64 Å", "Cu": "3 Mg at 2.64 Å, 3 Cu at 2.72 Å and 4 Ba (1 at 3.06 and 3 at 3.48 Å)"}, "shortest_distances_of_other_pairs_Å": {"Ba–Mg": 3.74}, "lowest_mixture_of_other_formulas": [{"formula": "MgCu2", "space_group": "Fd-3m", "share_of_atoms": 0.6, "formation_energy_eV_per_atom": -0.11, "structure_is_from": "the Materials Project"}, {"formula": "Ba", "share_of_atoms": 0.4}], "energy_above_that_mixture_meV_per_atom": 65}, "structure": {"cell": {"a": 4.527, "c": 28.499}, "sites": [["Ba", "6c", 0, 0, 0.4272], ["Mg", "3a", 0, 0, 0], ["Cu", "6c", 0, 0, 0.3199]], "relaxed_in": "r²SCAN+rVV10", "before_relaxation": {"source": "a calculated one from the Alexandria database", "space_group": "R-3m", "cell": {"a": 4.564, "c": 29.744}, "sites": [["Ba", "6c", 0, 0, 0.4241], ["Mg", "3a", 0, 0, 0], ["Cu", "6c", 0, 0, 0.318]]}}, "notes_on_the_results": {"notes": ["The hull is built from a list of measured and predicted phases of these elements, in the same method. Most of those were relaxed by a learned potential and then loosely by DFT, which in a few left the potential's cell as it was. Unlike the crystal, the competing phases and elements weren't searched for opposed orders of spins that no one atom holds, which could lower some of them.", "The strongest bonds, judged by their lengths, form layers, and the shortest contact between those is Ba–Ba at 4.15 Å.", "Each spin is spread over several atoms or lies between them. The spin density's absolute value adds up to 0.90 μB per formula unit, and the moments within atomic spheres, without their signs, to 0.03. The state that counts as parallel spins has a net moment of 0.99 μB per formula unit. DFT often gives a metal weak moments that the real one lacks, so this one's may not be real.", "The Ba–Ba contact of 4.15 Å isn't counted as a bond, but is at most 5% longer than the bonds in Ba metal, so the crystal's bonding may well be three-dimensional after all.", "In a separate calculation of its elastic constants at 0 K, a strain lowered the structure's energy, so it came out mechanically unstable. These values are for it undistorted. That separate calculation had parallel spins, on the nearly identical structure to which they relax."]}, "run_times": {"relaxation_and_ground_state": ["The learned potential PET-MAD, first guess at the structure, which DFT may not use (5 atoms): 13 s on 4 vCPUs (Intel Xeon).", "r²SCAN+rVV10 single point, 34 runs: from 9 s (5 atoms, 242 k-points, light settings) to 4.8 min (10 atoms, 392 k-points, spin-polarised) on 4 vCPUs, summing to 34 min.", "r²SCAN+rVV10 single point (10 atoms, 128 k-points, spin-polarised, light settings): 35 s on 16 vCPUs (AMD EPYC).", "r²SCAN+rVV10 relaxation, 5 runs: from 13 s (5 atoms, 578 k-points, 4 steps) to 2.4 min (10 atoms, 128 k-points, spin-polarised, 5 steps) on 4 vCPUs, summing to 4.1 min.", "r²SCAN+rVV10 single point with band energies (10 atoms, 289 k-points, bands at 88 k-points, spin-polarised): 2.5 min on 4 vCPUs (Intel Xeon).", "Together these used 2.9 vCPU-hours."]}}